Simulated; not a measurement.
{"formula": "Ag3NSeO3", "space_group": "R3c", "property": "infrared spectrum", "method": {"name": "r²SCAN, from the harmonic vibrations at Γ and the Born charges", "program": "dft", "known_error": "In our tests of r²SCAN on 200 measured infrared and Raman lines of 41 crystals, half of the frequencies were within 1.6% and nine in ten within 7%, soft ones worst, but no intensity was compared with a measurement."}, "notes": ["By symmetry, the optical modes are 7A1 + 15E, seen in both Raman and infrared spectra; and 8A2, seen in neither.", "Only a few kinds of bond are examined in naming a mode's motion, so it may also stretch others.", "The lines are at their harmonic, transverse frequencies. Stability away from Γ wasn't calculated. Intensities are areas, averaged over directions and for a mole of the formula as it's written. A relative one has the largest as 100, and is null where symmetry forbids the line. Brackets give the direction of the field that is absorbed. Only the main shares of the kinetic energy are given.", "The remaining notes are on the crystal's structure and ground state.", "r²SCAN puts Cu's and Ag's filled d levels too high, so such a compound's gap is typically 0.8 to 1.5 eV too narrow, and can close."], "structure": {"cell": {"a": 8.462, "c": 11.555}, "sites": [["Ag", "18b", 0.0609, 0.2614, 0], ["N", "6a", 0, 0, 0.068], ["Se", "6a", 0, 0, 0.2174], ["O", "18b", 0.0733, 0.2086, 0.2726]], "relaxed_in": "r²SCAN", "starting_structure": "a measured one from the Crystallography Open Database"}, "values": {"infrared_active_lines": 22, "strongest_line_cm-1": 756, "its_intensity_km_per_mol": 1215, "total_intensity_km_per_mol": 3162, "highest_polar_longitudinal_frequency_cm-1": 794, "lines": [{"frequency_cm-1": 47, "symmetry": "A1 (∥ c)", "relative_intensity": 0, "raman_active": true, "kinetic_energy": "Ag 99%"}, {"frequency_cm-1": 50, "symmetry": "E (⊥ c)", "relative_intensity": 0, "raman_active": true, "kinetic_energy": "Ag 99%"}, {"frequency_cm-1": 52, "symmetry": "A2", "relative_intensity": null, "raman_active": false, "kinetic_energy": "Ag 97%"}, {"frequency_cm-1": 57, "symmetry": "E (⊥ c)", "relative_intensity": 0, "raman_active": true, "kinetic_energy": "Ag 97%"}, {"frequency_cm-1": 60, "symmetry": "E (⊥ c)", "relative_intensity": 0, "raman_active": true, "kinetic_energy": "Ag 78%"}, {"frequency_cm-1": 63, "symmetry": "A2", "relative_intensity": null, "raman_active": false, "kinetic_energy": "Ag 76%"}, {"frequency_cm-1": 65, "symmetry": "E (⊥ c)", "relative_intensity": 2, "raman_active": true, "kinetic_energy": "Ag 82%"}, {"frequency_cm-1": 72, "symmetry": "E (⊥ c)", "relative_intensity": 0, "raman_active": true, "kinetic_energy": "Ag 84%"}, {"frequency_cm-1": 80, "symmetry": "A1 (∥ c)", "relative_intensity": 2, "raman_active": true, "kinetic_energy": "Ag 70%, Se 16%"}, {"frequency_cm-1": 82, "symmetry": "A2", "relative_intensity": null, "raman_active": false, "kinetic_energy": "Ag 77%"}, {"frequency_cm-1": 134, "symmetry": "E (⊥ c)", "relative_intensity": 0, "raman_active": true, "kinetic_energy": "O 80%", "motion": "turns NSeO₃ groups"}, {"frequency_cm-1": 147, "symmetry": "A1 (∥ c)", "relative_intensity": 7, "raman_active": true, "kinetic_energy": "O 57%, Ag 30%"}, {"frequency_cm-1": 156, "symmetry": "E (⊥ c)", "relative_intensity": 4, "raman_active": true, "kinetic_energy": "O 66%, Ag 19%"}, {"frequency_cm-1": 180, "symmetry": "A2", "relative_intensity": null, "raman_active": false, "kinetic_energy": "O 51%, Se 24%, Ag 23%"}, {"frequency_cm-1": 230, "symmetry": "E (⊥ c)", "relative_intensity": 0, "raman_active": true, "kinetic_energy": "O 38%, Se 35%, Ag 25%"}, {"frequency_cm-1": 233, "symmetry": "E (⊥ c)", "relative_intensity": 0, "raman_active": true, "kinetic_energy": "O 39%, Se 37%, Ag 24%"}, {"frequency_cm-1": 294, "symmetry": "A1 (∥ c)", "relative_intensity": 3, "raman_active": true, "kinetic_energy": "O 64%, Ag 29%", "motion": "turns NSeO₃ groups"}, {"frequency_cm-1": 308, "symmetry": "A2", "relative_intensity": null, "raman_active": false, "kinetic_energy": "O 75%, Ag 23%", "motion": "turns NSeO₃ groups"}, {"frequency_cm-1": 356, "symmetry": "A1 (∥ c)", "relative_intensity": 24, "raman_active": true, "kinetic_energy": "O 61%, Se 33%", "motion": "bends NSeO₃ groups"}, {"frequency_cm-1": 366, "symmetry": "A2", "relative_intensity": null, "raman_active": false, "kinetic_energy": "O 62%, Se 30%", "motion": "bends NSeO₃ groups"}, {"frequency_cm-1": 389, "symmetry": "E (⊥ c)", "relative_intensity": 5, "raman_active": true, "kinetic_energy": "O 77%, N 16%", "motion": "bends NSeO₃ groups"}, {"frequency_cm-1": 416, "symmetry": "E (⊥ c)", "relative_intensity": 0, "raman_active": true, "kinetic_energy": "O 82%", "motion": "bends NSeO₃ groups"}, {"frequency_cm-1": 495, "symmetry": "E (⊥ c)", "relative_intensity": 30, "raman_active": true, "kinetic_energy": "N 76%", "motion": "bends NSeO₃ groups"}, {"frequency_cm-1": 503, "symmetry": "E (⊥ c)", "relative_intensity": 7, "raman_active": true, "kinetic_energy": "N 75%, O 17%", "motion": "bends NSeO₃ groups"}, {"frequency_cm-1": 734, "symmetry": "A1 (∥ c)", "relative_intensity": 45, "raman_active": true, "kinetic_energy": "N 88%", "motion": "stretches N–Se"}, {"frequency_cm-1": 739, "symmetry": "A2", "relative_intensity": null, "raman_active": false, "kinetic_energy": "N 78%, O 16%", "motion": "stretches N–Se"}, {"frequency_cm-1": 754, "symmetry": "A1 (∥ c)", "relative_intensity": 28, "raman_active": true, "kinetic_energy": "O 94%", "motion": "stretches Se–O symmetrically"}, {"frequency_cm-1": 756, "symmetry": "E (⊥ c)", "relative_intensity": 100, "raman_active": true, "kinetic_energy": "O 80%, Se 20%", "motion": "stretches Se–O antisymmetrically"}, {"frequency_cm-1": 758, "symmetry": "A2", "relative_intensity": null, "raman_active": false, "kinetic_energy": "O 77%", "motion": "stretches Se–O symmetrically"}, {"frequency_cm-1": 771, "symmetry": "E (⊥ c)", "relative_intensity": 0, "raman_active": true, "kinetic_energy": "O 79%, Se 21%", "motion": "stretches Se–O antisymmetrically"}]}, "ground_state": {"method": "r²SCAN", "program": "dft", "energy_above_hull_meV_per_atom": 327, "magnetic_order": "none"}, "notes_on_the_results": {"notes": ["The Born charges, as means over directions and each element's atoms, are 1.11 for Ag, −1.61 for N, 3.55 for Se and −1.76 for O. A line's dipole needn't follow from the mean Born charges, since their principal values run from 0.78 to 1.56 for Ag, from −2.28 to −1.28 for N and from −2.77 to −1.18 for O."]}, "run_times": {"this_property": ["r²SCAN DFPT Γ-point phonons, permittivity and Born charges with their ground state (16 atoms, 108 k-points, further k-points of its own for the field's response): 1.9 min on 16 vCPUs (AMD EPYC)."]}}